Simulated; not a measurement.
{"formula": "MoNi12Ge3", "space_group": "P4/mmm", "property": "electric field gradients and quadrupole couplings", "method": {"name": "r²SCAN", "program": "our DFT code", "known_error": "In our tests on 74 crystals, 83 quadrupole couplings of various elements lay typically 10% from the measured ones, and within 25% four times in five, though small ones can be far off."}, "notes": ["The gradients are for atoms at rest. Vzz is the tensor's principal value of largest size. A coupling is the size of eQVzz/h, for the isotope's tabulated quadrupole moment Q (Stone, IAEA, INDC(NDS)-0833, 2021). A site's number counts its element's sites in the structure's order."], "caution": "Some of these results are doubtful; see the notes after them.", "structure": {"cell": {"a": 3.549, "c": 14.201}, "sites": [["Mo", "1a", 0, 0, 0], ["Ni", "1c", 0.5, 0.5, 0], ["Ni", "1d", 0.5, 0.5, 0.5], ["Ni", "2h", 0.5, 0.5, 0.2508], ["Ni", "4i", 0, 0.5, 0.1261], ["Ni", "4i", 0, 0.5, 0.3758], ["Ge", "1b", 0, 0, 0.5], ["Ge", "2g", 0, 0, 0.2555]], "relaxed_in": "r²SCAN", "starting_structure": "a calculated one from the Alexandria database"}, "values": {"sites": {"Mo": {"Vzz_1e21_V_per_m2": 5.8, "asymmetry": 0.0, "isotope": "95Mo", "quadrupole_coupling_size_MHz": 3.08, "highest_NQR_line_MHz": 0.925}, "Ni1": {"Vzz_1e21_V_per_m2": -2.28, "asymmetry": 0.0, "isotope": "61Ni", "quadrupole_coupling_size_MHz": 8.93, "highest_NQR_line_MHz": 4.47}, "Ni2": {"Vzz_1e21_V_per_m2": -5.25, "asymmetry": 0.0, "isotope": "61Ni", "quadrupole_coupling_size_MHz": 20.5, "highest_NQR_line_MHz": 10.3}, "Ni3": {"Vzz_1e21_V_per_m2": -4.53, "asymmetry": 0.0, "isotope": "61Ni", "quadrupole_coupling_size_MHz": 17.7, "highest_NQR_line_MHz": 8.87}, "Ni4": {"Vzz_1e21_V_per_m2": -4.42, "asymmetry": 0.31, "isotope": "61Ni", "quadrupole_coupling_size_MHz": 17.3, "highest_NQR_line_MHz": 8.8}, "Ni5": {"Vzz_1e21_V_per_m2": -5.05, "asymmetry": 0.04, "isotope": "61Ni", "quadrupole_coupling_size_MHz": 19.8, "highest_NQR_line_MHz": 9.9}, "Ge1": {"Vzz_1e21_V_per_m2": 0.08, "asymmetry": 0.0, "Vzz_axis": "along c", "isotope": "73Ge", "quadrupole_coupling_size_MHz": 0.386, "highest_NQR_line_MHz": 0.064}, "Ge2": {"Vzz_1e21_V_per_m2": 0.98, "asymmetry": 0.0, "Vzz_axis": "along c", "isotope": "73Ge", "quadrupole_coupling_size_MHz": 4.67, "highest_NQR_line_MHz": 0.778}}}, "ground_state": {"method": "r²SCAN", "program": "our DFT code", "energy_above_hull_meV_per_atom": 28, "magnetic_order": "none"}, "notes_on_the_results": {"notes": ["At Ge1, a coarser mesh of k-points changes the gradient by 8%.", "By Löwdin's projections, Ge1's p orbital along the axis of Vzz holds 1.04 electrons, and the two across it 1.05 each on average; Ge2's p orbital along the axis of Vzz holds 1.06 electrons, and the two across it 1.07 each on average. These counts move charge from anions to cations, so they compare only between sites with like neighbours, and to about 0.03 electron. In our tests an imbalance of under 0.2 electron followed the gradient poorly.", "The gradient at Ni1, Ni2, Ni3, Ni4 and Ni5 is less sure than the known error says. In our repeats of gradients over 0.3 × 10²¹ V/m² that passed our other checks, our DFT code's and VASP's sizes differed by over a quarter at 17 of 48 sites of Ni and 12 of 44 of Ir, against 4% of all others.", "At Mo, Ni1, Ni2, Ni3, Ni4 and Ni5, a coarser mesh of k-points may change the gradient by up to a quarter, or by 0.04 × 10²¹ V/m² where it is small."]}, "run_times": {"this_property": ["Our DFT code, r²SCAN single point with electric field gradients (16 atoms, 972 k-points): 28 s on 16 vCPUs (AMD EPYC).", "Our DFT code, r²SCAN single point with electric field gradients (16 atoms, 484 k-points): 3.0 min on 4 vCPUs (Intel Xeon).", "Our DFT code, r²SCAN single point (16 atoms, 1,176 k-points): 29 s on 16 vCPUs (AMD EPYC).", "Together these used 27 vCPU-minutes."]}}